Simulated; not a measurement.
{"formula": "FePtCu2", "space_group": "I4/mmm", "property": "relaxed structure and formation energy", "method": {"name": "r²SCAN", "program": "dft", "known_error": "On magnetic metals in our tests, it missed measured formation enthalpies by 0.08 eV per atom and volumes by 2% on average. Its competing phases and elements may have used any of our builds. Put on one zero, their energies agreed within 0.13 meV per atom in nine of ten, but about one magnetic run in fifty ended in another state."}, "notes": ["A learned potential took the relaxation's first steps, and DFT finished it. No distortion of lower symmetry was looked for, except any that an order of spins or orbitals brings, so the crystal may be unstable against one.", "The values with spin–orbit coupling rest on a further run, with no atom moved and the spins started along c. All the others leave it out.", "The hull is built from a list of measured and predicted phases of these elements, in the same method. Most of those were relaxed by a learned potential and then loosely by DFT, which in a few left the potential's cell as it was.", "In our tests the cohesive energies of 22 transition metals missed by 0.4 eV per atom on average, and a compound carries its elements' errors in proportion.", "The states at the Fermi level are averaged over about 0.1 eV.", "The formation energy is relative to ferromagnetic bcc Fe, fcc Pt and fcc Cu.", "Our list of phases has no other structure of this formula, so none was compared.", "r²SCAN puts the magnetic metals Cr, Fe and Co too low in energy beside many of their compounds, so one that has been made can seem unstable, most of all where that element is among its competing phases. In our tests, the formation energies of CoSb, Co₂P, Zr₂Co, HfCo₂, FeGe, FeSi and Cr₃Si lay about 0.1 to 0.2 eV per atom above measured ones, but those of Pt's alloys with Cr or Fe (CrPt₃, FePt, FePt₃ and Fe₃Pt) lay about as far below.", "r²SCAN can give a metal moments that are too large, or that the real one lacks, and can choose the wrong order."], "values": {"formation_energy_eV_per_atom": -0.123, "energy_above_hull_meV_per_atom": 54, "cohesive_energy_eV_per_atom": 4.66, "band_gap_eV": 0.0, "states_at_fermi_level_per_eV_per_atom": 0.34, "unenhanced_sommerfeld_coefficient_mJ_per_K2_per_mol_of_atoms": 0.81, "density_g_per_cm3": 12.26, "volume_Å3_per_atom": 12.8, "magnetic_order": "ferromagnetic", "kind_of_order_is_decided_in_this_method": true, "net_moment_μB_per_formula_unit": 3.56, "formation_energy_with_spin_orbit_eV_per_atom": -0.115, "band_gap_with_spin_orbit_eV": 0.0, "states_at_fermi_level_with_spin_orbit_per_eV_per_atom": 0.36, "dimensions_of_bonding": 3, "is_polar": false, "nearest_neighbours_Å": {"Cu–Cu": 2.59, "Fe–Pt": 2.59}, "neighbours": {"Fe": "4 Pt at 2.59 Å and 8 Cu at 2.64 Å [cuboctahedron]", "Pt": "4 Fe at 2.59 Å and 8 Cu at 2.64 Å [cuboctahedron]", "Cu": "4 Cu at 2.59 Å, 4 Fe at 2.64 Å and 4 Pt at 2.64 Å [cuboctahedron]"}, "shortest_distances_of_other_pairs_Å": {"Fe–Fe": 3.67, "Pt–Pt": 3.67}, "lowest_mixture_of_other_formulas": [{"formula": "PtCu7", "space_group": "Fm-3m", "share_of_atoms": 0.5, "formation_energy_eV_per_atom": -0.088, "structure_is_from": "Alexandria"}, {"formula": "Fe3Pt", "space_group": "Pm-3n", "share_of_atoms": 0.25, "formation_energy_eV_per_atom": -0.207, "structure_is_from": "Alexandria"}, {"formula": "FePt2Cu", "space_group": "I4/mmm", "share_of_atoms": 0.25, "formation_energy_eV_per_atom": -0.327, "structure_is_from": "OQMD"}], "energy_above_that_mixture_meV_per_atom": 54}, "structure": {"cell": {"a": 3.668, "c": 7.609}, "sites": [["Fe", "2a", 0, 0, 0], ["Pt", "2b", 0, 0, 0.5], ["Cu", "4d", 0, 0.5, 0.25]], "relaxed_in": "r²SCAN", "before_relaxation": {"source": "a calculated one from the Alexandria database", "space_group": "I4/mmm", "cell": {"a": 3.716, "c": 7.594}, "sites": [["Fe", "2a", 0, 0, 0], ["Pt", "2b", 0, 0, 0.5], ["Cu", "4d", 0, 0.5, 0.25]]}}, "notes_on_the_results": {"notes": ["The Fe₃Pt in the mixture lies 52 meV per atom below a measured form, which is in space group Pm-3m (COD 1523353)."]}, "run_times": {"relaxation_and_ground_state": ["The learned potential PET-OMat, first guess at the structure, which DFT may not use (4 atoms): 9 s on 4 vCPUs (Intel Xeon).", "r²SCAN single point, 8 runs: from 6 s (4 atoms, 200 k-points, spin-polarised) to 40 s (8 atoms, 300 k-points, spin-polarised, light settings) on 4 vCPUs (Intel Xeon), summing to 2.8 min.", "r²SCAN single point, 4 runs (spin-polarised): from 9 s (16 atoms, 216 k-points, light settings) to 39 s (16 atoms, 256 k-points, light settings) on 16 vCPUs, summing to 1.9 min.", "r²SCAN relaxation (4 atoms, 800 k-points, spin-polarised, 5 steps): 19 s on 4 vCPUs (Intel Xeon).", "r²SCAN relaxation, 4 runs (spin-polarised): from 11 s (8 atoms, 400 k-points, 6 steps) to 36 s (16 atoms, 192 k-points, 5 steps) on 16 vCPUs, summing to 1.7 min.", "r²SCAN single point with band energies (4 atoms, 3,888 k-points, bands at 336 k-points, spin-polarised): 19 s on 16 vCPUs (Intel Xeon).", "r²SCAN single point with density of states (4 atoms, 3,456 k-points, spin-polarised): 20 s on 16 vCPUs (Intel Xeon).", "r²SCAN+SOC single point with density of states (4 atoms, 3,456 k-points): 38 s on 16 vCPUs (Intel Xeon).", "Together these used 92 vCPU-minutes."]}}